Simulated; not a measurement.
{"formula": "C9H18AgClN6S3", "space_group": "R3c", "property": "spin–orbit splittings at the band edges", "method": {"name": "r²SCAN with spin–orbit coupling", "program": "dft", "known_error": "In our tests on 11 semiconductors with no atom heavier than tellurium, r²SCAN's split-off energies were typically 5% under the measured ones (in Carrier and Wei, arXiv:cond-mat/0403409), while its gaps are usually too narrow, and its spin splittings have had only one test against measurement (Sakano et al., arXiv:1205.3005)."}, "notes": ["The bands, and so the gap, were made self-consistent with spin–orbit coupling, with no atom moved.", "Coordinates of k are in the reciprocal axes of the conventional cell.", "The remaining notes are on the crystal's structure and ground state.", "r²SCAN+rVV10 puts Cu's and Ag's filled d levels too high, so such a compound's gap is typically 0.6 to 1.1 eV too narrow, and can close."], "values": {"r²SCAN_gap_without_the_coupling_eV": 3.52, "r²SCAN_gap_with_the_coupling_eV": 3.5, "valence_top_at": "Γ", "conduction_bottom_at": "near k = (0, 1, 0.06)", "valence_spin_splitting_meV": 0, "valence_spin_splitting_coefficient_α_eV_Å": "under 0.05", "conduction_spin_splitting_meV": 0}, "structure": {"cell": {"a": 14.624, "c": 12.107}, "sites": [["Ag", "6a", 0, 0, 0.002], ["C", "18b", 0.0077, 0.4182, 0.4602], ["C", "18b", 0.0685, 0.5238, 0.6151], ["C", "18b", 0.1115, 0.4085, 0.8848], ["N", "18b", 0.0658, 0.2343, 0.8547], ["N", "18b", 0.1576, 0.3682, 0.965], ["H", "18b", 0.0031, 0.3086, 0.7549], ["H", "18b", 0.0326, 0.2905, 0.254], ["H", "18b", 0.046, 0.1634, 0.8187], ["H", "18b", 0.1377, 0.3488, 0.7294], ["H", "18b", 0.1689, 0.4878, 0.8575], ["H", "18b", 0.1842, 0.4028, 0.0395], ["S", "18b", 0.0399, 0.1879, 0.533], ["Cl", "6a", 0, 0, 0.2678]], "relaxed_in": "r²SCAN+rVV10", "starting_structure": "a measured one from the Crystallography Open Database"}, "ground_state": {"method": "r²SCAN+rVV10", "program": "dft", "energy_above_hull_meV_per_atom": 130, "magnetic_order": "none"}, "notes_on_the_results": {"notes": ["Without the coupling, neither edge is a threefold level that lies clear of the other bands, so no split-off energy is given.", "Spins at the valence edge: the band's two branches lie within 1 meV of each other. Near Γ they have no splitting that is linear in k, or one with a coefficient under 0.05 eV Å. The fit gives about 0.011, which is too small to be resolved here.", "Spins at the conduction edge: the band's two branches lie within 1 meV of each other. The edge is a valley away from the k-points at which time reversal makes them meet, so it has no linear coefficient."]}, "run_times": {"this_property": ["r²SCAN single point, 2 runs (76 atoms): 16 s (3×3×3 k-mesh) and 33 s (4×4×4 k-mesh) on 16 vCPUs (Intel Xeon).", "r²SCAN single point with band energies, 3 runs (76 atoms, 3×3×3 k-mesh): from 42 s (bands at 16 k-points) to 67 s (bands at 24 k-points) on 16 vCPUs (Intel Xeon), summing to 2.8 min.", "r²SCAN+SOC single point with band energies (76 atoms, 3×3×3 k-mesh, with a search for the band edges over many further k-points): 3.7 min on 16 vCPUs (Intel Xeon).", "Together these used 2.0 vCPU-hours."]}}